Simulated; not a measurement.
{"formula": "RbLiSb2Cl8", "space_group": "P-1", "property": "Mössbauer parameters", "of": {"nucleus": "121Sb"}, "method": {"name": "r²SCAN+rVV10", "program": "dft", "known_error": "In our tests its isomer shifts missed 16 measured ones by 0.5 mm/s on average, and its quadrupole couplings missed 83 measured ones of various elements, three of them Sb's, by 10% in the median."}, "notes": ["The parameters are for atoms at rest. Velocities are for the γ ray of 37.13 keV. The coupling is eQVzz, for the ground level's tabulated quadrupole moment Q of −543 mb (Stone, IAEA, INDC(NDS)-0833, 2021).", "The isomer shift is against InSb, from the density at the nucleus by a straight line that is fitted to the measured shifts of 16 sites. In our tests that line put InSb itself at +0.47 mm/s, and not at zero. How well it ranks similar crystals hasn't been tested.", "Spin–orbit coupling is left out, which can move the gradients at and beside Sb. In our tests it moved some heavy elements' by next to nothing, and Bi's in Bi₂Se₃ by over half.", "The remaining notes are on the crystal's structure and ground state.", "The gap of a halide in r²SCAN+rVV10 is typically 25 to 35% too narrow, by our tests."], "caution": "The crystal's structure or ground state is in some doubt; see the notes after the results.", "values": {"sites": {"Sb": {"isomer_shift_mm_per_s": -7.09, "quadrupole_coupling_mm_per_s": 7.43, "Vzz_1e21_V_per_m2": -16.9, "asymmetry": 0.56, "Vzz_axis": "at 37° to its shortest bond (to Cl)"}}}, "structure": {"cell": {"a": 6.006, "b": 6.353, "c": 9.18, "alpha": 95.51, "beta": 92.72, "gamma": 85.45}, "sites": [["Rb", "1a", 0, 0, 0], ["Li", "1b", 0, 0, 0.5], ["Sb", "2i", 0.4929, 0.5071, 0.7298], ["Cl", "2i", 0.2152, 0.8436, 0.6971], ["Cl", "2i", 0.2769, 0.8491, 0.2848], ["Cl", "2i", 0.2661, 0.3497, 0.5304], ["Cl", "2i", 0.2481, 0.4148, 0.914]], "relaxed_in": "r²SCAN+rVV10", "starting_structure": "a calculated one from the Alexandria database"}, "ground_state": {"method": "r²SCAN+rVV10", "program": "dft", "energy_above_hull_meV_per_atom": 69, "magnetic_order": "none"}, "notes_on_the_results": {"notes": ["By Löwdin's projections, Sb's valence shell holds 1.87 s and 2.02 p electrons, of which the p orbital along the axis of Vzz holds 0.77 electrons, and the two across it 0.63 each on average. These counts move charge from anions to cations, so they compare only between sites with like neighbours, and to about 0.03 electron. In our tests an imbalance of under 0.2 electron followed the gradient poorly. In a few test crystals an s electron was worth about −19 mm/s of shift, and a p electron +1.", "The remaining notes are on the crystal's structure and ground state.", "The crystal's relaxation moved far from the starting structure."]}, "run_times": {"this_property": ["r²SCAN+rVV10 single point with electric field gradients (12 atoms, 108 k-points): 11 s on 16 vCPUs (Intel Xeon).", "r²SCAN+rVV10 single point (12 atoms, 108 k-points): 7 s on 16 vCPUs (AMD EPYC).", "Together these used 4.8 vCPU-minutes."]}}